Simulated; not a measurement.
{"formula": "Na2PaBr6", "space_group": "P4_2/mnm", "property": "vacancy", "of": {"defect": "Pa vacancy", "charge": 0}, "method": {"name": "r²SCAN+rVV10 supercell, relaxed in a fixed cell", "program": "dft", "known_error": "In 25 pure metals the vacancy's energy was 0.3 eV from the measured one on average and up to 1.1 eV off, and five vacancies other than O's in compounds with a gap were 0.2 to 1.1 eV too low; no alloy or metallic compound was checked, and of magnetic compounds only two oxides, whose O vacancies were 0.3 and 0.9 eV too high."}, "notes": ["Only the neutral defect was calculated, though in a crystal with a gap a charged one may cost less.", "The values leave out spin–orbit coupling.", "The remaining notes are on the crystal's structure and ground state.", "Few compounds of Pa have been made, so a missing competing phase is likelier than usual.", "A partly filled 5f shell has several states in r²SCAN, and a calculation can end in one that is up to 0.1 eV per atom above the lowest, with another gap and another ranking of the magnetic orders.", "r²SCAN puts the filled 5f levels of protactinium too high and the empty ones too low, so the real gap may be much wider than r²SCAN's, as it was by 1.5 to 2 eV in our tests of three dioxides.", "With spin–orbit coupling a gap in r²SCAN+rVV10 is usually too narrow, so it needn't be nearer the real one than the gap without.", "r²SCAN+rVV10 can choose the wrong magnetic order, or give one to a crystal that really has none."], "caution": "The crystal's structure or ground state is in some doubt; see the notes after the results.", "structure": {"cell": {"a": 6.814, "c": 12.814}, "sites": [["Na", "4e", 0, 0, 0.334], ["Pa", "2a", 0, 0, 0], ["Br", "4f", 0.2911, 0.2911, 0], ["Br", "8j", 0.3015, 0.3015, 0.3398]], "relaxed_in": "r²SCAN+rVV10", "starting_structure": "a calculated one from the Open Quantum Materials Database"}, "values": {"formation_energy_with_its_atom_put_in_its_element_eV": null, "element_as": null, "change_of_net_moment_muB": null}, "ground_state": {"method": "r²SCAN+rVV10", "program": "dft", "energy_above_hull_meV_per_atom": 12, "magnetic_order": "ferromagnetic", "kind_of_order_is_decided_in_this_method": false}, "notes_on_the_results": {"notes": ["Its energy isn't settled. Of the 63 atoms over 5.2 Å away, it moves 10 by more than the 0.5 Å that is allowed. The largest such move is Na's 2.85 Å, so the supercell may be too small for it, or the crystal unstable. It changes the moments of atoms over 5.2 Å away by up to 1.0 μB, so the supercell has left the crystal's magnetic state. In a supercell of 72 atoms that repeats every 13.6 Å, the calculation gave 6.96 eV for the vacancy, against tetragonal Pa (space group I4/mmm). That is after 0.08 eV was taken off, by an estimate, for electrons or holes that crowd the bands. The cell's net moment changed by −5.00 μB. A lone vacancy's energy in this crystal may be very different, so nothing here counts as a value. A learned potential (PET-OMat) gave DFT its first guess. Seven further starting structures for DFT had a new bond or two between the vacancy's anions, or one anion moved into the empty site. One of the first kind gave the lowest form, though those anions moved apart again.", "The remaining notes are on the crystal's structure and ground state.", "The crystal lies 12 meV per atom above another structure of this formula, one built by analogy with a form of Li₂UBr₆, in space group P-31c.", "The ground state's moments on protactinium are the spins alone, without the orbital moments that spin–orbit coupling brings. The real moments on protactinium, and their order, may be quite different, or they may vanish.", "The magnetic order is undecided, since the lowest states are too close to rank with confidence."]}, "run_times": {"this_property": ["The learned potential PET-OMat, relaxations of a supercell with a vacancy (71 atoms, 1 defect position): 62 s on 16 vCPUs (AMD EPYC).", "r²SCAN+rVV10 relaxation in a fixed cell, 12 runs (4 k-points, spin-polarised): from 2.2 min (72 atoms, 8 steps) to 41 min (71 atoms, 49 steps) on 16 vCPUs (Intel Xeon), summing to 2.8 h.", "r²SCAN+rVV10 single point, 12 runs (71 atoms, spin-polarised): from 55 s (4 k-points) to 2.1 min (2×2×2 k-mesh) on 16 vCPUs (Intel Xeon), summing to 18 min.", "r²SCAN+rVV10 single point, 2 runs (18 atoms, spin-polarised): 32 s (16 k-points) and 39 s (32 k-points) on 4 vCPUs (Intel Xeon).", "Together these used 50 vCPU-hours.", "Its runs, timed or not, include those on the perfect crystal, but not any shared ones behind its element's energy."]}}